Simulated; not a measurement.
{"film": "amorphous In–Ga–Zn oxide (In:Ga:Zn = 2:2:1)", "defect": "one added H", "method": "Plane-wave PAW DFT in VASP 6.6.1, with the potentials In_d, Ga_d_GW, Zn, O and H, at 450 eV, in a periodic amorphous cell of about 72 metal atoms, made self-consistent at the one k-point (¼, ¼, ¼). Each run begins with a rough one in PBEsol, which in a charged cell gives a BRMIX warning, as it starts from neutral atoms. Every run is a single point at a structure that r²SCAN relaxed in our DFT code, in a cell that a learned potential had quenched. A defect's structure is a minimum from a search about one site. It needn't be the lowest there, nor its charge the stable one. The cell has one defect for about 100 O, and a uniform background cancels any charge. Its O are matched to the perfect film's by the least movement, which also names any vacant site, and a distance from the defect is from the nearest of that site and its H. r²SCAN and LAK are meta-GGAs, and HSE06 is a screened hybrid. A shift is a core electron's binding energy, as XPS sees it, less its element's mean in the perfect cell. An initial-state shift has no hole, and is that of the depth of r²SCAN's 1s level, for the metals too. A shift with the hole comes from the cost in total energy of taking an electron from one atom's O 1s, In 3d, Ga 2p or Zn 2p shell and out of the cell, while the valence electrons relax, without spin, and the atoms and the other core electrons are held. That cost less the 1s level's depth is set against its mean over eight O, or two atoms of that metal, drawn at random from the perfect cell, and the difference is added to the initial-state shift. A defect's cell is aligned with the perfect one on the levels of the half of the atoms that lie furthest from the defect. The atoms described are any hydroxyl's O, the nearest metal to any H on metal and, where electrons are trapped, the nearby metal or pair of metals whose spheres gain most s electrons in r²SCAN. Beside an H, those must also match the metals that hold the electrons in our DFT code. If that leaves no O or no metal, the most changed one is added, which is that within 4 Å whose 1s level the defect moves most, up or down. In, Ga and Zn count as bonded to O within 2.65, 2.35 and 2.5 Å, and to H within 2.45, 2.2 and 2.25, and H to O within 1.3.", "film's_making": "The film is modelled by 8 cubic, periodic and stoichiometric cells of 168 atoms, with no surface and no hydrogen of their own. A learned potential cooled each from a melt, at 10 K/ps from 1,900 to 700 K, at no pressure. r²SCAN relaxed the cells to zero pressure, though a cube keeps a shear stress of about 1 GPa, and aged them: it put a vacancy (neutral, and +2) or a proton at each O, or a hydride beside each metal atom, relaxed, undid that and relaxed again, and kept any form that was over 0.04 eV lower with no O–O or metal–metal bond. A wider search can still find lower ones. A sputtered or ALD film isn't made so, and its structure may differ.", "known_errors": "An initial-state shift can have the wrong sign beside a defect: in our first 450 or so defects, r²SCAN's hole added 0.4 to 1.0 eV at a hydroxyl, and took 0.3 to 1.0 eV from a metal with trapped electrons, 0.2 ± 0.1 from a hydride's metal and 0.1 ± 0.2 from an O beside a vacancy. Beside a charged defect that was alone, with no free carriers, the shifts would be roughly 0.2 eV higher for each positive charge and lower for each negative one, which can be 100% of them, and that isn't added. The few drawn atoms leave the zero of the shifts with a hole unsure by about 0.04 eV, or 8% of a shift of 0.5 eV. In five defects' cells, a cutoff of 600 eV or four k-points moved r²SCAN's shifts by at most 0.01 eV, or 2% of their mean size. Between gases, such shifts were within about 5% of those of PySCF with all electrons, though each metal had only two or three gases. No larger cell was tried, and no second code has repeated a film.", "lab_check": "Against hydroxyls' measured O 1s shifts in eight crystalline hydroxides and oxyhydroxides, r²SCAN's were 14% (0.16 eV) off on average, mostly too small, which passes our bar of 25%. LAK's and HSE06's were 12% off. In amorphous InGaZnO₄, ZnGa₂O₄ and ZnAl₂O₄, seven separations of O 1s from a metal's line, less the same in that metal's own oxide, were 92% (0.23 eV) off in r²SCAN, which misses that bar, though the sources themselves scatter by 0.1 to 0.3 eV. The shifts of metal–metal bonds in GaSe and InSe had the right sign and were 33% too small, but are too few for a test. No shift at a vacancy or a hydride was checked.", "series": "XPS shifts: added H atoms in amorphous In–Ga–Zn oxide (In:Ga:Zn = 2:2:1)", "cell": {"name": "cell 5, site 84", "atoms_with_no_defect": "In28 Ga28 Zn14 O98", "side_Å": 12.82, "film's_density_g/cm³": 5.88}, "charge": "+1", "hydrogen_is": "a hydroxyl", "atoms_within_4_Å_of_the_defect_or_described_below,_by_their_numbers_in_this_cell,_xyz_in_Å": "H 168: 0.00 0.00 0.00; O 150: -0.03 0.14 0.98; O 84: -0.23 -0.35 -1.64; Ga 44: 1.90 0.27 1.33; Ga 49: -1.36 -1.76 -1.13; Ga 48: -0.22 -1.54 2.02; In 6: -1.66 1.38 -1.47; O 95: 2.59 -0.33 -0.22; O 107: -0.66 -2.55 0.39; O 117: -2.68 -0.48 -0.87; O 113: 1.87 2.17 0.68; O 135: -1.75 2.33 0.51; O 82: 0.39 2.39 -1.75; Zn 63: -1.85 1.15 2.10; O 126: 1.60 -1.24 2.44; Ga 34: 0.76 -0.21 -3.16; In 18: 2.74 1.60 -1.17; In 8: 0.08 3.40 0.18; O 132: -1.42 -0.64 3.12; O 115: 2.56 -0.15 -2.72; Ga 52: 3.03 -1.74 -1.37", "atoms": [{"line": "O 1s of atom 150", "is": "a hydroxyl's O", "neighbours_(and_how_many_O_each_metal_has)": "Ga at 1.97 Å (5 O), Ga at 1.99 Å (5 O), Zn at 2.37 Å (5 O); H at 0.990 Å", "from_the_defect_Å": 0.99, "in_the_perfect_film": "Ga at 1.86 Å (5 O), Ga at 1.90 Å (5 O), Zn at 2.02 Å (5 O)", "moved_from_there_Å": 0.27, "initial-state_shift_in_r²SCAN_eV": 0.83, "of_which_the_change_from_the_perfect_film_eV": 1.53, "shift_with_the_hole_eV": {"r²SCAN": 1.59, "LAK": 1.71, "HSE06": 1.58}}, {"line": "Ga 2p of atom 44", "is": "the most changed metal within 4 Å", "neighbours": "O at 1.80, 1.90, 1.90, 1.97 and 2.00 Å; nearest metal Ga at 2.87 Å", "from_the_defect_Å": 2.33, "in_the_perfect_film": "O at 1.82, 1.86, 1.95, 1.96 and 2.02 Å; nearest metal Ga at 2.74 Å", "moved_from_there_Å": 0.22, "initial-state_shift_in_r²SCAN_eV": 0.08, "of_which_the_change_from_the_perfect_film_eV": 0.47, "shift_with_the_hole_eV": {"r²SCAN": 0.16, "LAK": 0.18, "HSE06": 0.16}}], "other_atoms_within_4_Å": {"columns": "the atom (and its neighbours), its distance from the defect in Å, its initial-state shift in r²SCAN, and the change in that from the perfect film, in eV", "rows": ["O 84 (InGa2) 1.69 0.45 0.47", "Ga 49 (4 O) 2.49 0.40 0.26", "Ga 48 (5 O) 2.55 0.11 0.45", "In 6 (6 O) 2.61 0.12 0.14", "O 95 (InGa2) 2.62 -0.21 0.16", "O 107 (Ga3) 2.66 0.71 0.21", "O 117 (InGa2) 2.86 0.11 0.14", "O 113 (In3Ga) 2.94 0.09 0.16", "O 135 (In2Zn2) 2.95 0.21 0.26", "O 82 (In3Ga) 2.99 0.15 0.10", "Zn 63 (5 O) 3.03 -0.39 0.42", "O 126 (Ga3) 3.17 0.12 0.34", "Ga 34 (4 O) 3.26 0.27 0.20", "In 18 (6 O) 3.38 0.31 0.12", "In 8 (6 O) 3.41 -0.34 0.10", "O 132 (InGaZn2) 3.49 0.34 0.52", "O 115 (InGa3) 3.74 0.21 0.08", "Ga 52 (5 O) 3.76 0.25 0.04"]}, "initial-state_shifts_in_r²SCAN_of_the_cell's_97_O_other_than_a_hydroxyl's": {"mean_change_from_the_perfect_film_of_the_10_within_4_Å_eV": 0.24, "greatest_eV": {"here": 0.96, "at_the_same_sites_in_the_perfect_film": 0.89}, "number_over_+0.8_eV": {"here": 2, "at_the_same_sites_in_the_perfect_film": 2}}, "rough_addition_to_the_shifts_beside_the_defect_if_it_were_alone,_with_no_background_or_free_carriers,_as_a_point_charge_in_the_film's_calculated_static_permittivity_eV": 0.21, "mean_seconds_for_one_hole_on_16_vCPUs,_with_the_last_two_starting_from_r²SCAN's_orbitals": {"the start in PBEsol": 280, "r²SCAN": 476, "LAK": 510, "HSE06": 2678}, "run_times": ["r²SCAN ground state, with core levels and field gradients, in VASP, 2 runs (168 to 169 atoms): 542 to 591 s each on 16 vCPUs (Intel Xeon).", "single points with a core hole in r²SCAN, then LAK, then HSE06, in VASP, 2 runs (169 atoms): 3,813 to 4,077 s each on 16 vCPUs (AMD EPYC).", "LAK ground state, with core levels and field gradients, in VASP (169 atoms): 750 s on 16 vCPUs (AMD EPYC).", "HSE06 ground state, with core levels and field gradients, in VASP (169 atoms): 3,789 s on 16 vCPUs (AMD EPYC)."]}